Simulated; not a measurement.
{"material": "amorphous Al₅₆Zr₃₉Ti₅ oxide", "nominal_atomic_percent": {"Al": 20.59, "O": 63.24, "Ti": 1.84, "Zr": 14.34}, "how_its_cells_were_made": "The learned potential PET-MAD-S 1.6 cooled 6 melts of about 99 atoms (starting temperature 3500 to 4100 K) at 78 to 91 K/ps, with its pressure corrected to DFT's, to 45% of their starting temperature, and then to 300 K in a few ps. VASP, in r²SCAN+rVV10 without spin, then relaxed each glass's atoms and volume at 0 K. Springs kept the hot anions from pairing. So fast a quench leaves more disorder than a real glass has, and the composition may really crystallise or unmix.", "cell": "Number 6 of 6. One cell's values scatter about the glass's.", "atoms_in_the_cell": {"Al": 20, "O": 62, "Ti": 2, "Zr": 14}, "structure": {"method": "A learned potential's quench, last relaxed in r²SCAN+rVV10 by our DFT code.", "cubic_cell_side_angstrom": 10.444, "positions_angstrom": {"Al": [[3.85, 1.14, 7.4], [8.14, 0.7, 10.28], [8.02, 3.01, 6.24], [4.65, 1.8, 4.3], [8.59, 8.15, 9.61], [5.79, 2.41, 1.39], [2.56, 3.75, 8.69], [8.58, 7.66, 2.41], [0.53, 6.2, 4.07], [10.4, 1.54, 4.98], [3.94, 4.86, 0.47], [3.11, 6.31, 2.91], [0.93, 3.86, 0.99], [3.64, 8.14, 0.55], [6.4, 0.91, 6.56], [0.15, 9.24, 3.4], [5.07, 0.42, 10.05], [7.52, 8.75, 5.17], [5.47, 8.34, 3.04], [10.36, 1.33, 1.73]], "O": [[3.89, 2.8, 7.96], [1.93, 4.95, 7.51], [6.51, 1.25, 0.19], [1.19, 2.85, 5.11], [6.87, 4.57, 6.21], [10.41, 10.01, 7.52], [7.12, 7.25, 9.05], [7.88, 9.7, 9.36], [6.79, 7.54, 2.15], [5.5, 1.31, 2.85], [6.32, 9.55, 4.01], [1.64, 8.01, 7.15], [7.35, 1.58, 5.11], [5.04, 9.09, 10.07], [0.09, 5.14, 10.32], [4.5, 8.03, 7.4], [4.75, 1.08, 5.88], [9.16, 6.31, 3.56], [8.11, 4.8, 1.07], [4.56, 6.93, 3.68], [9.06, 4.36, 7.63], [8.63, 7.17, 0.62], [8.99, 7.97, 6.09], [5.25, 0.42, 8.26], [4.16, 9.14, 2.14], [2.42, 0.35, 7.84], [8.7, 9.15, 3.64], [9.05, 3.91, 5.0], [8.79, 1.95, 9.18], [7.05, 4.89, 3.69], [6.98, 9.69, 6.62], [9.62, 2.01, 6.53], [4.4, 3.56, 4.41], [3.33, 4.73, 2.18], [4.09, 5.11, 9.05], [0.04, 5.84, 5.75], [4.55, 5.45, 6.59], [6.98, 4.68, 9.23], [2.5, 7.42, 9.57], [2.39, 4.02, 10.41], [0.29, 10.27, 4.96], [1.58, 2.39, 1.89], [3.05, 1.45, 3.71], [9.59, 1.81, 3.42], [6.76, 2.42, 7.41], [5.46, 4.03, 0.82], [2.22, 5.59, 4.26], [0.96, 10.44, 2.37], [10.32, 8.07, 2.04], [2.32, 7.2, 1.65], [4.67, 6.57, 0.69], [0.49, 4.69, 2.63], [8.8, 0.39, 1.43], [0.4, 0.51, 9.91], [7.4, 2.58, 2.27], [0.85, 7.95, 4.41], [9.84, 2.9, 0.92], [4.1, 1.47, 0.63], [6.77, 7.12, 5.23], [10.33, 8.1, 9.41], [2.54, 9.62, 0.25], [0.99, 2.82, 8.34]], "Ti": [[10.38, 1.27, 8.35], [0.26, 8.71, 6.14]], "Zr": [[6.68, 6.09, 0.45], [7.56, 0.74, 3.21], [6.03, 8.78, 8.26], [5.45, 5.36, 4.73], [2.38, 3.48, 3.53], [8.73, 3.96, 2.85], [5.58, 4.15, 7.85], [8.86, 3.98, 9.71], [2.94, 0.4, 1.93], [0.35, 4.03, 6.61], [8.39, 5.9, 5.5], [1.56, 9.36, 8.91], [3.14, 6.61, 7.72], [0.61, 7.0, 0.5]]}}, "density": {"method": "The volume that VASP's r²SCAN+rVV10 gave after the learned potential's quench.", "known_error": "It was 4% from the measured density (root mean square) in 45 oxide glasses and dense films.", "g_per_cm3": 4.23}, "thermal_conductivity": {"method": "Calculated by the harmonic theory of Allen and Feldman, in r²SCAN+rVV10 without spin, by our plane-wave PAW DFT code. That relaxed the cell's atoms again at its volume, to 0.003 eV/Å, and found its force constants by perturbation theory, at 500 eV and Γ. They were interpolated to 4×4×4 wavevectors, with the long-ranged forces of the Born charges. A mode's diffusivity sums its couplings to the others by the heat flux, and we gave that sum's delta function a Gaussian's standard deviation of 1.4 meV, which is four spacings of the lower half of the modes. The modes have Bose–Einstein statistics, and the structure is frozen at every temperature. Anharmonicity, the long free paths of sound waves, any electrons' heat and a film's interfaces are left out.", "known_error": "It usually reads low, and it failed its check on films. For about 55 bulk oxide glasses at room temperature, it gave a median 0.8 of the measured value, and 0.65 to 1.1 for eight in ten. About a quarter of those were measured as diffusivities, which we multiplied by our own heat capacities. For 19 oxide and nitride films the median was 0.8 too, but that range was 0.5 to 1.6, and it predicted the changes between one laboratory's films no better than assuming none. In–Zn and In–Ga–Zn oxides read 0.45 to 0.75, and no oxide of Hf or Zr could be checked. Other temperatures are nearly unchecked, and the cold values can be much lower still, as Si₃N₄'s was at 100 K.", "at_300_k_w_per_m_k": 1.13, "along_x_y_and_z_at_300_k_w_per_m_k": [1.21, 1.11, 1.07], "by_temperature_w_per_m_k": {"100 K": 0.478, "150 K": 0.716, "200 K": 0.898, "250 K": 1.03, "300 K": 1.13, "400 K": 1.26, "500 K": 1.33, "600 K": 1.37}}, "dielectric_response": {"method": "Perturbation theory in r²SCAN+rVV10 by our DFT code, on a shifted 2×2×2 mesh, with the ions' part from the harmonic modes at Γ. One soft mode can dominate that part in a cell.", "known_error": "These weren't themselves checked against measurements. In 356 oxide cells both constants were a median 2% above those of a method in VASP, whose static constant erred by about 25% against measured oxides. That one was 1.6 to 1.8 times too high for five of nine films with much La or Zr, and only 0.4 to 0.6 of the four highest measured constants, those of Nb₂O₅, SrTa₂O₆, LaLuO₃ and a bismuth borate.", "electronic_dielectric_constant": 3.75, "static_dielectric_constant": 14.9, "mean_born_charges_e": {"Al": 2.92, "O": -2.2, "Ti": 4.76, "Zr": 4.9}}, "run_times": ["r²SCAN+rVV10 relaxation, perturbation theory with a field and Allen–Feldman sums in our DFT code (98 atoms): 360 s on 16 vCPUs (AMD EPYC)."]}